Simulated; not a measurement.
{"formula": "Bi3(TeO6)(BO3)", "space_group": "P6_3", "property": "the band gap in LAK, TASK, mTASK or HLE17, semilocal stand-ins for a hybrid", "method": {"name": "a meta-GGA made for gaps, starting from the crystal as relaxed in r²SCAN", "program": "VASP 6.6.1", "settings": {"functional": "LAK"}, "run_in": "LAK", "in_general": "Each meta-GGA is self-consistent on the ground state's structure and magnetic order, without spin–orbit coupling. Against measured gaps, our mean signed errors for s–p semiconductors and for insulators over 4.5 eV were: TASK +0.1 and −0.5 eV, mTASK +0.4 and +0.5, LAK −0.2 and −2.4, HLE17 −0.3 and −1.7, and r²SCAN −0.6 and −2.5. All were low for oxides with empty d shells, and TASK averaged −0.7 in oxides and fluorides. VASP gives the levels, and our own scripts find the band edges. Any check in GPAW calls Libxc through a wrapper of our own for LAK and HLE17, and makes some of its PAW files afresh."}, "values": {"band_gap_in_LAK_in_eV": 3.54, "excess_of_the_least_direct_gap_over_the_band_gap_in_LAK_in_eV": 0.09}, "structure": {"cell": {"a": 8.798, "c": 5.87}, "sites": [["Bi", "6c", 0.0491, 0.3466, 0], ["B", "2a", 0, 0, 0.1851], ["Te", "2b", "1/3", "2/3", 0.5275], ["O", "6c", 0.079, 0.1799, 0.6798], ["O", "6c", 0.1249, 0.5842, 0.7161], ["O", "6c", 0.2141, 0.7538, 0.3395]], "relaxed_in": "r²SCAN", "starting_structure": "a measured one from the Crystallography Open Database"}, "notes_on_the_results": {"notes": ["Band gap in LAK, by VASP, on the structure that r²SCAN gave: 3.54 eV, indirect, from a point near k = (0, 0, 0.16) to Γ. At their nearest, the two edges' k-points lie 0.17 Å⁻¹ apart. The least direct gap is 3.63 eV, at a point near k = (0, 0, 0.1). Here k is in the reciprocal axes of the conventional cell.", "Band gap in r²SCAN itself, by our DFT code in the ground state: 3.33 eV, indirect, from a point near k = (0, 0, 0.16) to Γ."]}, "run_times": {"this_calculation": ["VASP, LAK ground state and band-edge search (28 atoms, 36 k-points): 15 min on 16 vCPUs (AMD EPYC)."]}}